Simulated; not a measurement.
{"property": "segregation of a dopant, solute or vacancy to a planar fault", "host": "Ag", "host_structure": "fcc", "fault": "intrinsic stacking fault on (1 1 1)", "guest": "Mg on a site of Ag", "series": ["Guests on sites of Ag at the intrinsic stacking fault on (1 1 1) in fcc Ag"], "definition": "A segregation energy is that of the cell with the guest at a site, less that with it at the reference, 13.1 Å from the fault's middle. A negative one means that the fault binds the guest.", "method": "r²SCAN in VASP 6.6.1, with plane waves and PAW, in a fixed periodic cell of 132 sites, in which the faults lie 26 Å apart and the guest 10.1 Å from its images. The learned potential PET-MAD, which knows no charge, relaxed 15 starts, with the guest or its neighbours pushed off each site. r²SCAN relaxed every atom, from each ideal site, with no shake to break a start's symmetry. It took the PAW files Ag and Mg, and our own optimiser moved the atoms. Any Bader charges are critic2's, on VASP's grid, and any moments are within the PAW spheres. The plane waves had a cutoff of 350 eV, with Gaussian smearing of 0.2 eV, and energies are taken to zero width. It was relaxed on 4×4×1 k-points, and its energy is on 6×6×2. Each final structure was run with and without spin, on the coarser mesh, and the lower state kept. PBEsol and RPBE repeated the main sites as single points on r²SCAN's structures, at 350 and 350 eV. The structures were scaled by 0.987 for PBEsol and 1.026 for RPBE, which brings the pure host to that functional's own volume. There is no spin–orbit coupling, and no vibration or temperature. Neighbours are listed out to 3.54 Å, or to 1.22 times the nearest one's distance if that is more. The clean fault's and the perfect crystal's values are from smaller cells, with their own meshes and cutoffs.", "known_errors": "No segregation energy has been checked directly. The changes that they imply in an intrinsic fault's energy missed their check against four measured alloys of Cu and Ag, with 5 to 10% of solute: all fell, as measured, but the median error was 75% (8 mJ/m²), and the three of Cu fell too far. Wider or longer cells, or denser k-meshes, moved the energies of ten substitutional solutes in nonmagnetic elemental metals by 0.005 eV (5%) on average, and at most by 0.02. Larger cells weren't tried in compounds. A search with three times the starts and no symmetry changed one of 13 cases drawn at random, none of them an interstitial, by over 0.01 eV. That was Ni in TiN, by 0.06, which can leave its site in several directions. A metal's expansion is an estimate, corrected by the finer mesh's stress and a guessed stiffness, and can differ by 0.05 Å from its relaxed structure's. Any checks and tests that are quoted were made in another program, our DFT code, on like cells. On six nonmagnetic solutes in metals, the two programs' segregation energies differed on average by 0.005 eV (6%) in r²SCAN, and 0.006 (9%) in PBEsol and RPBE.", "segregation_energy_on_the_site_nearest_the_fault's_middle_eV": {"r2SCAN": -0.011, "PBEsol": -0.02, "RPBE": -0.008}, "agreement": "A method is within 0.01 of zero, so the sign is unsure. They span 0.012, or 92% of their mean size.", "sites": [{"height_ang": -1.19, "segregation_energy_eV": {"r2SCAN": -0.011, "PBEsol": -0.02, "RPBE": -0.008}, "r2SCAN": {"without_the_guest": {"stacking": "hexagonal", "neighbours_ang": "9 Ag at 2.905, 3 Ag at 2.912"}, "neighbours_ang": "6 Ag at 2.901, 6 Ag at 2.908", "move_off_the_site_ang": 0.0, "bader_charge_e": 1.5, "segregation_on_the_coarser_mesh_eV": -0.011}}, {"height_ang": -3.57, "segregation_energy_eV": {"r2SCAN": 0.0, "PBEsol": -0.006, "RPBE": -0.001}, "r2SCAN": {"without_the_guest": {"stacking": "cubic", "neighbours_ang": "12 Ag at 2.905"}, "neighbours_ang": "9 Ag at 2.902, 3 Ag at 2.906", "move_off_the_site_ang": 0.0, "bader_charge_e": 1.5, "segregation_on_the_coarser_mesh_eV": -0.004}}, {"height_ang": -5.94, "segregation_energy_eV": {"r2SCAN": 0.002}, "r2SCAN": {"without_the_guest": {"stacking": "cubic", "neighbours_ang": "12 Ag at 2.904"}, "neighbours_ang": "12 Ag at 2.902", "move_off_the_site_ang": 0.0, "bader_charge_e": 1.5, "segregation_on_the_coarser_mesh_eV": -0.001}}, {"height_ang": -10.68, "segregation_energy_eV": {"r2SCAN": 0.001}, "r2SCAN": {"without_the_guest": {"stacking": "cubic", "neighbours_ang": "12 Ag at 2.904"}, "neighbours_ang": "9 Ag at 2.902, 3 Ag at 2.906", "move_off_the_site_ang": 0.0, "bader_charge_e": 1.5, "segregation_on_the_coarser_mesh_eV": 0.0}}, {"height_ang": -13.05, "role": "the reference", "stands_at_eV": 0.0, "r2SCAN": {"without_the_guest": {"stacking": "cubic", "neighbours_ang": "12 Ag at 2.904"}, "neighbours_ang": "6 Ag at 2.901, 6 Ag at 2.906", "move_off_the_site_ang": 0.0, "bader_charge_e": 1.5}}], "change_in_the_fault's_energy_for_each_percent_of_those_sites_mJ_per_m2": {"about": "It's an estimate for dilute guests spread at random, with no segregation. One part sums the energies on the 6 atomic planes of Ag nearest the fault, and is uncertain by about 0.7, from the reference alone. The other is from the clean fault's energies in our DFT code under biaxial strains of ±2%, as each per cent changes the lattice by +0.015%, taken as alike along all axes.", "r2SCAN": -0.3, "its_parts": {"from_the_sites": -0.4, "from_the_lattice": 0.0}}, "relaxation_volume_at_the_reference_from_the_cell's_pressure_r2SCAN_ang3": 0.8, "clean_fault_r2SCAN": {"energy_mJ_per_m2": 19.3, "expansion_along_the_normal_ang": 0.02, "volume_for_each_site_ang3": 17.33}, "perfect_crystal_r2SCAN": {"space_group": "Fm-3m (225)", "unstrained_cell_to_which_the_indices_refer": {"a_ang": 4.106, "b_ang": 4.106, "c_ang": 4.106, "alpha": 90.0, "beta": 90.0, "gamma": 90.0}, "bulk_modulus_at_fixed_shape_and_sites_GPa": 103}, "structures_r2SCAN": {"about": "The atoms are those nearest the guest, in Å from it, with z along the fault's normal.", "cell_ang": [[8.711, -5.029, 0.0], [0.0, 10.058, 0.0], [0.0, 0.0, 26.105]], "at_a_height_of_-1.19_ang": ["Mg 0.000 0.000 0.000", "Ag 1.452 2.512 -0.002", "Ag 2.901 0.002 -0.002", "Ag -1.449 -2.513 -0.002", "Ag 1.449 -2.513 -0.002", "Ag -2.901 0.002 -0.002", "Ag -1.452 2.512 -0.002", "Ag 1.451 0.838 -2.376", "Ag 0.000 -1.675 -2.376", "Ag -1.451 0.838 -2.376", "Ag 1.452 0.838 2.376", "Ag 0.000 -1.677 2.376", "Ag -1.452 0.838 2.376", "Ag -2.901 -1.675 -2.378", "Ag -2.901 -1.675 2.378", "Ag 2.901 -1.675 -2.378", "Ag 2.901 -1.675 2.378", "Ag 0.000 3.349 -2.378", "Ag 0.000 3.349 2.378", "Ag 0.000 0.000 4.755", "Ag -4.355 -2.514 -0.002", "Ag 0.000 5.029 -0.002", "Ag 4.355 -2.514 -0.002", "Ag 1.451 -4.194 2.379", "Ag -2.906 3.354 2.379", "Ag 1.451 -4.194 -2.380", "Ag -2.906 3.353 -2.380", "Ag -1.451 -0.838 -4.752", "Ag 0.000 1.676 -4.752", "Ag 1.451 -0.838 -4.752"], "at_the_reference": ["Mg 0.000 0.000 0.000", "Ag 1.451 2.513 0.000", "Ag 2.901 0.000 0.000", "Ag -1.451 -2.513 0.000", "Ag 1.451 -2.513 0.000", "Ag -2.901 0.000 0.000", "Ag -1.451 2.513 0.000", "Ag 1.452 0.838 -2.373", "Ag -1.452 -0.838 2.373", "Ag 1.452 -0.838 2.373", "Ag 0.000 -1.676 -2.373", "Ag 0.000 1.676 2.373", "Ag -1.452 0.838 -2.373", "Ag 2.899 1.674 2.372", "Ag -2.899 -1.674 -2.372", "Ag 0.000 -3.348 2.372", "Ag 2.899 -1.674 -2.372", "Ag -2.899 1.674 2.372", "Ag 0.000 3.348 -2.372", "Ag 0.000 5.029 0.000", "Ag -4.355 2.515 0.000", "Ag 2.907 -3.353 2.372", "Ag 1.450 -4.194 -2.372", "Ag -1.450 4.194 2.372", "Ag -2.907 3.353 -2.372", "Ag 1.451 0.838 4.747", "Ag -1.451 -0.838 -4.747", "Ag 0.000 -1.675 4.747", "Ag 1.451 -0.838 -4.747", "Ag -1.451 0.838 4.747"]}, "run_times": ["r²SCAN relaxation of the perfect crystal, in VASP (1 atoms): 360 s on 16 vCPUs (AMD EPYC).", "r²SCAN relaxation of a fault, with single points of it and of the perfect crystal, in VASP (11 atoms): 1,872 s on 32 vCPUs (AMD EPYC).", "a search of a guest's sites and forms on the learned potential PET-MAD (132 atoms): 55 s on 16 vCPUs (AMD EPYC).", "r²SCAN runs of the wide cell without a guest, in VASP, 2 runs (132 atoms): 3,594 to 11,358 s each on 32 vCPUs (AMD EPYC, Intel Xeon).", "r²SCAN relaxation and single point of a guest at one site, in VASP, 5 runs (132 atoms): 4,896 to 7,851 s each on 32 vCPUs (AMD EPYC, Intel Xeon).", "PBEsol search for the perfect crystal's volume, in VASP (1 atoms): 79 s on 16 vCPUs (AMD EPYC).", "PBEsol single points on r²SCAN's structures, in VASP, 3 runs (132 atoms): 2,392 to 2,765 s each on 32 vCPUs (AMD EPYC, Intel Xeon).", "RPBE search for the perfect crystal's volume, in VASP (1 atoms): 108 s on 16 vCPUs (AMD EPYC).", "RPBE single points on r²SCAN's structures, in VASP, 3 runs (132 atoms): 3,002 to 4,265 s each on 32 vCPUs (AMD EPYC)."]}